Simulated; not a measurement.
{"formula": "Mg4Rh7Ge6", "space_group": "Im-3m", "property": "electric field gradients and quadrupole couplings", "method": {"name": "r²SCAN", "program": "dft", "known_error": "In our tests on 74 crystals, 83 quadrupole couplings of various elements lay typically 10% from the measured ones, and within 25% four times in five, though small ones can be far off."}, "notes": ["The gradients are for atoms at rest. Vzz is the tensor's principal value of largest size. A coupling is the size of eQVzz/h, for the isotope's tabulated quadrupole moment Q (Stone, IAEA, INDC(NDS)-0833, 2021). A site's number counts its element's sites in the structure's order."], "caution": "Some of these results are doubtful; see the notes after them.", "structure": {"cell": {"a": 8.073}, "sites": [["Mg", "8c", 0.25, 0.25, 0.25], ["Rh", "2a", 0, 0, 0], ["Rh", "12d", 0.25, 0, 0.5], ["Ge", "12e", 0.3135, 0, 0]], "relaxed_in": "r²SCAN", "starting_structure": "a calculated one from the Alexandria database"}, "values": {"sites": {"Mg": {"Vzz_1e21_V_per_m2": 2.4, "asymmetry": 0.0, "Vzz_axis": "along ⟨111⟩", "isotope": "25Mg", "quadrupole_coupling_size_MHz": 11.6, "highest_NQR_line_MHz": 3.47}, "Rh1": {"Vzz_1e21_V_per_m2": 0.0}, "Rh2": {"Vzz_1e21_V_per_m2": 0.87, "asymmetry": 0.0}, "Ge": {"Vzz_1e21_V_per_m2": -2.17, "asymmetry": 0.0, "isotope": "73Ge", "quadrupole_coupling_size_MHz": 10.3, "highest_NQR_line_MHz": 1.72}}}, "ground_state": {"method": "r²SCAN", "program": "dft", "energy_above_hull_meV_per_atom": 15, "magnetic_order": "none"}, "notes_on_the_results": {"notes": ["Among the atoms of Mg, Vzz lies along 4 different directions.", "At Rh2 and Ge, a coarser mesh of k-points may change the gradient by up to a quarter, or by 0.04 × 10²¹ V/m² where it is small."]}, "run_times": {"this_property": ["r²SCAN single point with electric field gradients (17 atoms, 9×9×9 k-mesh): 9 s on 16 vCPUs (AMD EPYC).", "r²SCAN single point with electric field gradients (17 atoms, 7×7×7 k-mesh): 22 s on 4 vCPUs (AMD EPYC).", "Together these used 3.9 vCPU-minutes."]}}